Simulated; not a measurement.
{"formula": "LiNd5Se8", "space_group": "I-4", "property": "effective masses", "method": {"name": "r²SCAN+rVV10 without spin–orbit coupling or phonons, as the bare bands' conductivity masses, averaged over each edge's carriers at 300 K", "program": "Our DFT code and BoltzTraP2 26.3.1", "known_error": "We have no test with 4f electrons in the core, and in our tests against HSE06 with spin–orbit coupling, r²SCAN's mean masses were 8% off for the electrons of 12 semiconductors and 13% off for the holes of nine, which were mostly too light."}, "notes": ["A carrier's mass is the harmonic mean over directions.", "The distance to the next band is the least at one k-point, among the states within 0.1 eV of the edge.", "Real 4f levels, which are left out, can lie within the gap, and then take the place of a band edge.", "Spin–orbit coupling splits a degenerate valence top, and can make the holes' density-of-states mass lighter.", "The remaining notes are on the crystal's structure and ground state.", "Nd is calculated as trivalent, with its 4f electrons held in the core, so their moment and levels are left out. Its PAW file is pslibrary's, regenerated with an added f projector that was set by agreement with VASP.", "The gap in r²SCAN+rVV10 is typically 20 to 30% too narrow, by our tests."], "values": {"electron_mass_mₑ": 0.6, "electron_masses_by_direction_mₑ": {"in the ab plane": 0.54, "along c": 0.76}, "electron_density_of_states_mass_mₑ": 0.57, "effective_density_of_conduction_states_at_300_K_per_cm3": 1.1e+19, "conduction_bottom_at": "Γ", "distance_to_the_next_conduction_band_eV": 0.13, "hole_mass_mₑ": 0.89, "hole_masses_by_direction_mₑ": {"in the ab plane": 0.66, "along c": 3.2}, "hole_density_of_states_mass_mₑ": 3.0, "effective_density_of_valence_states_at_300_K_per_cm3": 1.3e+20, "valence_top_at": "Γ", "distance_to_the_next_valence_band_eV": 0.0}, "structure": {"cell": {"a": 8.827, "c": 8.939}, "sites": [["Li", "2a", 0, 0, 0], ["Nd", "2c", 0, 0.5, 0.25], ["Nd", "8g", 0.1277, 0.2529, 0.6287], ["Se", "8g", 0.0715, 0.3176, 0.9533], ["Se", "8g", 0.075, 0.1795, 0.3107]], "relaxed_in": "r²SCAN+rVV10", "starting_structure": "a calculated one from the Alexandria database"}, "ground_state": {"method": "r²SCAN+rVV10", "program": "our DFT code", "energy_above_hull_meV_per_atom": 6, "magnetic_order_without_4f_moments": "none"}, "notes_on_the_results": {"notes": ["Two bands meet at the valence top, to within 5 meV."]}, "run_times": {"this_property": ["Our DFT code, r²SCAN+rVV10 single point with band energies, 6 runs (14 atoms, 3×3×3 k-mesh): from 16 s (bands at 32 k-points) to 68 s (bands at 320 k-points) on 16 vCPUs (Intel Xeon), summing to 4.1 min.", "Our DFT code, r²SCAN+rVV10 single point with band energies (14 atoms, 3×3×3 k-mesh, bands at 1 k-point): 15 s on 4 vCPUs (Intel Xeon).", "BoltzTraP2, band interpolation and Boltzmann transport (14 atoms, 8 bands, 721 irreducible k-points): 17 s on 4 vCPUs (AMD EPYC).", "Together these used 68 vCPU-minutes."]}}